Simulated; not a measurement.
{"formula": "Th2O(PO4)2", "space_group": "Cmce", "property": "point defect", "of": {"defect": "F on O's site", "site": ["O", "4a", 0, 0, 0]}, "method": {"name": "r²SCAN supercell at one k-point, searched from several starting structures in PBEsol, corrected for its size, and set against HSE06's band edges", "program": "VASP 6.6.1, with our DFT code for the band edges and the permittivity, and pydefect 0.10.1 for the correction"}, "notes": ["Each charge's spin was chosen at a k-point that splits degenerate levels, and in PBEsol unless another came close there, so a higher one may be the true one. Only the nearest neighbours are listed, so longer bonds may be left out. HSE06 often makes so wide a gap too narrow, by a few tenths of an eV or, in the widest, by over 2 eV, so levels may lie further from one edge or both than is given, and one just inside the true gap may be missed. The edges' error also passes into the formation energies of charged states, and of those with a shallow or localised carrier.", "The remaining notes are on the crystal's structure and ground state.", "The gap in r²SCAN is typically 20 to 30% too narrow, by our tests."], "caution": "Some of these results are doubtful; see the notes after them.", "structure": {"cell": {"a": 7.219, "b": 9.266, "c": 12.915}, "sites": [["Th", "8f", 0, 0.2072, 0.0725], ["P", "8f", 0, 0.1104, 0.3595], ["O", "4a", 0, 0, 0], ["O", "8f", 0, 0.0519, 0.6236], ["O", "8f", 0, 0.1462, 0.2448], ["O", "16g", 0.167, 0.1822, 0.416]], "relaxed_in": "r²SCAN", "starting_structure": "a calculated one from the Materials Project"}, "values": {"host_band_gap_eV": 6.95, "stable_charges": [1, 0], "further_charges_may_be_stable": true, "transition_levels": [{"charges": "+1/0", "above_valence_band_eV": 5.68, "below_conduction_band_eV": 1.27}], "formation_energy_with_fermi_level_at_valence_band_top_eV": {"+1": -3.66, "0": 2.02}, "formation_energy_with_fermi_level_in_mid_gap_eV": -0.18, "growth_for_these_energies": {"favours_the_defect": "most", "chemical_potentials_from_elements_at_0_K_eV": {"F": -4.43, "O": -3.53}, "in_equilibrium_with": ["the phases into which the crystal would decompose, in its place", "elemental P", "solid ThO₂ from the Materials Project", "solid Th₄(PO₄)₄(P₂O₇) from the Materials Project", "solid Th(PO₄)F (structure by analogy)"]}, "unpaired_electrons": {"+1": 0, "0": 1}, "capture_of_a_carrier": {"charge_before": 0, "captures": "hole", "zero_phonon_line_eV": 5.68, "relaxation_energy_eV": 1.65, "mean_phonon_energy_meV": 48, "huang_rhys_factor": null, "classical_barrier_to_nonradiative_capture_eV": 2.46, "emission_peak_if_radiative_eV": 4.03, "emission_width_at_300_K_eV": 0.77}}, "ground_state": {"method": "r²SCAN", "program": "our DFT code", "energy_above_hull_meV_per_atom": 9, "magnetic_order": "none"}, "notes_on_the_results": {"notes": ["Charges from +1 to −1 were calculated, in a supercell of 104 atoms whose images lie 11.7 Å apart. There, at one mean-value k-point, away from Γ, VASP relaxed 13 defect structures with PBEsol, and then, with r²SCAN, the best at each charge that the defect held. A relaxation stops, often at its first step in the second functional, once it is predicted to gain under 4 meV more in the first or 8 meV in the second, and that gain is counted. One that runs out of steps may have up to 50 meV left. The size correction (after Kumagai and Oba) uses a static permittivity of 8.7 to 9.6 by axis. Of three sites it is on the one that is lowest at a charge of +1, by 1.39 and 1.73 eV in PBEsol. Its other charges were started only there, and on another site its levels may differ. Of the four sites that O has, only three were calculated.", "Aligned by the mean electrostatic potential, HSE06's valence-band top lies 0.79 eV below r²SCAN's, and its conduction-band bottom 0.38 eV above r²SCAN's, whose gap is 5.78 eV with the supercell's settings. These values leave out spin–orbit coupling, which narrows the ground state's gap by 0.10 eV. Unless it is said below, a deep level stays put while those edges move, so its depth changes by that edge's shift.", "At a charge of +1, it has 2 Th at 2.31 Å, where O had 2 Th at 2.14 Å. At a charge of 0, with one unpaired electron and 91% of the atoms' spin on two Th, it has 2 Th at 2.32 to 2.38 Å and 2 O at 2.81 Å, where O had 2 Th at 2.14 Å, and lies 1.1 Å off the site. At a charge of −1, with two unpaired electrons and 89% of the atoms' spin on two Th, it has 2 Th at 2.30 to 2.37 Å and 3 O at 2.75 to 2.78 Å, where O had 2 Th at 2.14 Å, and lies 1.3 Å off the site.", "These energies put the crystal 9 meV per atom above its competing phases of other formulas, which is within the functional's error, so it is taken as level with them, which narrows the chemical potentials' range or fixes them.", "At a charge of 0 the defect can capture a hole from the valence-band top, which frees 5.68 eV. The atoms then move, by 7.8 amu^½ Å in mass-weighted distance, and give 1.65 eV to phonons, so the emission peaks at 4.03 eV. Of that relaxation, 0.40 eV is the correction for the cell's size, mostly for the ions' polarisation beyond it. The motion and its forces are only those within the cell. By the forces that set off that motion, the phonons' mean energy is 48 meV, and so the Huang–Rhys factor is 34. That makes the band 0.66 eV wide at half its height in the cold, and 0.77 eV at 300 K. The two states' parabolas cross 2.5 eV up, which is the classical barrier to capture without light. Any error in HSE06's gap passes into these energies. Stiff modes rule the phonons' mean energy, and far softer ones the atoms' motion, so that Huang–Rhys factor can't be trusted. The hole is taken from its band's edge, though by this method it first traps itself in this crystal, by 1.14 eV, which would lower the zero-phonon line by as much. In our tests in GaN, this method's emission peaks were 0.15 to 0.9 eV too low.", "The spin isn't settled, since with no unpaired electrons the charge of −1 lies only about 0.06 eV higher than with two. Much of the conduction-band bottom lies on Th, whose 5f levels r²SCAN misplaces, so the defect's levels are less sure than usual.", "At a charge of −1, but for the move of the conduction-band bottom to HSE06's, electrons are bound hardly more deeply than in the perfect crystal, if at all, and may lie on the host. So that charge isn't counted. Whether a charge more negative than 0 is stable isn't known, since that turns on an energy that this method can't give.", "These numbers aren't settled, and are only for information. With the Fermi level at the valence-band top, the formation energy came out at 8.45 eV at a charge of −1. Counted from the valence-band top, the runs put the level (0/−1) at 6.43 eV.", "F₂ and O₂ are taken as no richer than at 1000 K and 1 bar, and all else is at 0 K. With the Fermi level less than 3.66 eV above the valence-band top its energy is below zero, so it would form until it had pushed the Fermi level back."], "on_the_method": {"known_error": "Twenty donors' levels were 0.15 eV from measured ones on average, but the seven deeper than 0.1 eV were 0.4 off and the worst 1.4; formation energies were 0.5 eV off for Schottky and Frenkel pairs, nearly all in halides, and a like calculation of neutral oxygen vacancies was 0.8 eV off."}}, "run_times": {"this_property": ["Our DFT code, r²SCAN single point (26 atoms, 24 k-points): 16 s on 4 vCPUs (Intel Xeon).", "Our DFT code, HSE06 single point (26 atoms, 16 k-points): 49 s on 16 vCPUs (AMD EPYC).", "Our DFT code, r²SCAN single point with band energies (26 atoms, 75 k-points, bands at 4 k-points): 6 s on 16 vCPUs (AMD EPYC).", "Our DFT code, r²SCAN DFPT Γ-point phonons, permittivity and Born charges with their ground state (26 atoms, 24 k-points, further k-points of its own for the field's response): 84 s on 16 vCPUs (Intel Xeon).", "pydefect, finite-size charge corrections, 15 runs: 2 to 5 s each on 4 vCPUs, summing to 36 s.", "Its runs, timed or not, include those on the perfect crystal, and any on an element, but not those behind its hull of competing phases."]}}